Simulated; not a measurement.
{"formula": "FeNi3Al", "space_group": "C2/m", "property": "magnetic ground state among collinear orders", "method": {"name": "r²SCAN", "program": "dft", "known_error": "On metals of V to Ni other than oxides and halides in our tests, it told rightly whether a magnet has a net moment or is an antiferromagnet in 82 of 96, made strong magnets' net moments 14% too large on average, and gave moments to 13 of 22 that have no magnetic order. Its competing phases and elements may have used any of our builds. Put on one zero, their energies agreed within 0.13 meV per atom in nine of ten, but about one magnetic run in fifty ended in another state."}, "notes": ["The moments are spins alone, and a site's is that within a sphere whose radius is about 0.4 of its atom's shortest bond.", "A label such as Ni1 counts that element's sites, in the structure's order.", "Moments that are too large can reverse the polarisation's sign, as they do in iron.", "r²SCAN puts the magnetic metals Cr, Fe and Co too low in energy beside many of their compounds, so one that has been made can seem unstable, most of all where that element is among its competing phases.", "In our tests r²SCAN made most magnetic metals' net moments too large, a few by over half. A weak moment can be several times too large, and even a large one may not be real."], "caution": "Some of these results are doubtful; see the notes after them.", "structure": {"cell": {"a": 13.257, "b": 3.411, "c": 5.116, "beta": 103}, "sites": [["Fe", "4i", 0.1999, 0, 0.3352], ["Ni", "4i", 0.0005, 0, 0.2479], ["Ni", "4i", 0.2028, 0, 0.8514], ["Ni", "4i", 0.4016, 0, 0.9443], ["Al", "4i", 0.3991, 0, 0.4364]], "relaxed_in": "r²SCAN", "starting_structure": "a calculated one from the Alexandria database"}, "values": {"magnetic_order": "ferromagnetic", "kind_of_order_is_decided_in_this_method": true, "net_moment_μB_per_formula_unit": 3.85, "magnetisation_T": 0.8, "site_moments_μB": {"Fe": 2.84, "Ni1": 0.2, "Ni2": 0.51, "Ni3": 0.59, "Al": -0.05}, "spin_polarisation_at_fermi_level_percent": -54, "list_of_orders": [{"order": "parallel spins", "energy_meV_per_magnetic_atom": 0}, {"order": "spins opposed in none of the Fe–Fe pairs at 2.55 Å, half at 4.30 Å and none at 5.63 Å", "energy_meV_per_magnetic_atom": 10.9}, {"order": "spins opposed in none of the Fe–Fe pairs at 2.55 Å, none at 4.30 Å and all at 5.63 Å", "energy_meV_per_magnetic_atom": 13.0}, {"order": "spins opposed in none of the Fe–Fe pairs at 2.55 Å, all at 4.30 Å and none at 5.63 Å", "energy_meV_per_magnetic_atom": 22}, {"order": "spins opposed in all of the Fe–Fe pairs at 2.55 Å, none at 4.30 Å and none at 5.63 Å", "energy_meV_per_magnetic_atom": 51}]}, "ground_state": {"method": "r²SCAN", "program": "dft", "energy_above_hull_meV_per_atom": 112}, "notes_on_the_results": {"notes": ["By their coarse meshes of k-points, the list's energies can be several meV off.", "The polarisation is averaged over about 0.1 eV, and is negative since it favours the minority spin.", "This is the lowest state found from 15 collinear starts. The list's distances and energies, per magnetic atom, are from rougher runs with fewer k-points, on the structure relaxed from parallel spins. With the two compared states relaxed and with the full k-points, the best other state of short period (spins opposed in none of the pairs at 2.55 Å, none at 4.30 Å and all at 5.63 Å) lies 12.5 meV per magnetic atom higher. An order that turns over less often, as with two layers up and two down, or unevenly, as with one spin in four, lies closer to parallel spins, at +10.9 meV per magnetic atom in the rougher runs, but isn't counted as the best other state. The list leaves out further states, from +31 up. The atoms that count as magnetic here are all of the Fe and 2/3 of the Ni."]}}